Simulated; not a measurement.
{"series": "Core levels after adsorption of Hhfac on Ru(0001)", "what_changes": "how the surface is ended", "about": "These values are gathered from the members' own records, and the series may have further members that aren't given here. A pair of members is compared in the methods that have both. The methods disagree on it if two put it in opposite orders, each by more than any stated margin, and it's otherwise too close to tell if one is within that margin. Signs are counted likewise. A percentage is null where the mean size is within the margin. Agreement between methods doesn't show that they're right.", "quantities": [{"quantity": "O 1s binding energy from the Fermi level, in eV", "methods_and_checks": ["Plane-wave PAW DFT in VASP 6.6.1, as the difference of total energies with and without a core hole, corrected on a surface for the hole's periodic images. Each functional takes the same structure, which r²SCAN+rVV10 in our DFT code relaxed, mostly from a learned potential's proposal. Each element's binding energies are tied to one measured line, so the functionals' agreement on their size shows little, and it's their changes between members that test them. The runs have a frozen core, and on our test molecules r²SCAN's 2p shifts of Al, Si, P and S were on average 6 to 7% larger than all-electron PySCF's, by up to 0.6 eV, and some metals' were off by as large a share or more. A small shift whose initial- and final-state parts nearly cancel can be off by a larger one. A member with unlike atoms of an element gives the sort that its note names. Unless the quantity names an element, that atom can be of another element from one member to the next, as the one that binds comes first. Outside metals each face has its own zero, its vacuum level, so a change of binding energy between faces includes that of their potentials, and spectra wouldn't show it as it stands. Members can differ in their site and coverage, and their own records have the known errors."], "members": [{"member": "bare Ru(0001)", "note": "1s of O in Hhfac, bonded to C, and to Ru of the surface; its sort is unchecked against measurements", "r²SCAN": 530.46, "RPBE": 530.51, "PBEsol": 530.68}, {"member": "Ru(0001), with a quarter layer of O in hcp hollows (2×2)", "note": "1s of O in Hhfac, bonded to C, and to 2 Ru of the surface; its sort is unchecked against measurements", "r²SCAN": 530.82, "RPBE": 530.87, "PBEsol": 531.09}], "agreement": {"margin": 0.1, "all methods": {"on_each_member's_sign": {"agree": 2, "disagree": 0}, "on_each_pair's_order": {"agree": 1, "disagree": 0}}, "RPBE against r²SCAN": {"on_each_member's_sign": {"agree": 2, "disagree": 0}, "on_each_pair's_order": {"agree": 1, "disagree": 0}, "mean_difference": 0.05, "mean_absolute_difference_as_percent_of_the_mean_size": 0.0, "mean_absolute_difference_in_changes_between_members_as_percent_of_their_mean_size": 0.0}, "PBEsol against r²SCAN": {"on_each_member's_sign": {"agree": 2, "disagree": 0}, "on_each_pair's_order": {"agree": 1, "disagree": 0}, "mean_difference": 0.245, "mean_absolute_difference_as_percent_of_the_mean_size": 0.0, "mean_absolute_difference_in_changes_between_members_as_percent_of_their_mean_size": 13.9}}}, {"quantity": "shift from free Hhfac's O bonded to C, in eV", "methods_and_checks": ["Plane-wave PAW DFT in VASP 6.6.1, as the difference of total energies with and without a core hole, corrected on a surface for the hole's periodic images. Each functional takes the same structure, which r²SCAN+rVV10 in our DFT code relaxed, mostly from a learned potential's proposal. Each element's binding energies are tied to one measured line, so the functionals' agreement on their size shows little, and it's their changes between members that test them. The runs have a frozen core, and on our test molecules r²SCAN's 2p shifts of Al, Si, P and S were on average 6 to 7% larger than all-electron PySCF's, by up to 0.6 eV, and some metals' were off by as large a share or more. A small shift whose initial- and final-state parts nearly cancel can be off by a larger one. A member with unlike atoms of an element gives the sort that its note names. Unless the quantity names an element, that atom can be of another element from one member to the next, as the one that binds comes first. Outside metals each face has its own zero, its vacuum level, so a change of binding energy between faces includes that of their potentials, and spectra wouldn't show it as it stands. Members can differ in their site and coverage, and their own records have the known errors."], "members": [{"member": "bare Ru(0001)", "note": "1s of O in Hhfac, bonded to C, and to Ru of the surface; counted from free Hhfac's O bonded to C; its sort is unchecked against measurements", "RPBE": -3.32, "PBEsol": -3.09}, {"member": "Ru(0001), with a quarter layer of O in hcp hollows (2×2)", "note": "1s of O in Hhfac, bonded to C, and to 2 Ru of the surface; counted from free Hhfac's O bonded to C; its sort is unchecked against measurements", "RPBE": -2.8, "PBEsol": -2.55}]}, {"quantity": "C 1s binding energy from the Fermi level, in eV", "methods_and_checks": ["Plane-wave PAW DFT in VASP 6.6.1, as the difference of total energies with and without a core hole, corrected on a surface for the hole's periodic images. Each functional takes the same structure, which r²SCAN+rVV10 in our DFT code relaxed, mostly from a learned potential's proposal. Each element's binding energies are tied to one measured line, so the functionals' agreement on their size shows little, and it's their changes between members that test them. The runs have a frozen core, and on our test molecules r²SCAN's 2p shifts of Al, Si, P and S were on average 6 to 7% larger than all-electron PySCF's, by up to 0.6 eV, and some metals' were off by as large a share or more. A small shift whose initial- and final-state parts nearly cancel can be off by a larger one. A member with unlike atoms of an element gives the sort that its note names. Unless the quantity names an element, that atom can be of another element from one member to the next, as the one that binds comes first. Outside metals each face has its own zero, its vacuum level, so a change of binding energy between faces includes that of their potentials, and spectra wouldn't show it as it stands. Members can differ in their site and coverage, and their own records have the known errors."], "members": [{"member": "bare Ru(0001)", "note": "1s of C in Hhfac, bonded to O and 2 C, and to Ru of the surface; the mean of 1 at 285.23 and 1 at 285.85 in r²SCAN; its sort is unchecked against measurements", "r²SCAN": 285.54, "RPBE": 285.54, "PBEsol": 285.67}, {"member": "Ru(0001), with a quarter layer of O in hcp hollows (2×2)", "note": "1s of C in Hhfac, bonded to O and 2 C, and to Ru of the surface; its sort is unchecked against measurements", "r²SCAN": 285.39, "RPBE": 285.43, "PBEsol": 285.58}], "agreement": {"margin": 0.1, "all methods": {"on_each_member's_sign": {"agree": 2, "disagree": 0}, "on_each_pair's_order": {"agree": 0, "disagree": 0, "too_close_to_tell": 1}}, "RPBE against r²SCAN": {"on_each_member's_sign": {"agree": 2, "disagree": 0}, "on_each_pair's_order": {"agree": 1, "disagree": 0}, "mean_difference": 0.02, "mean_absolute_difference_as_percent_of_the_mean_size": 0.0, "mean_absolute_difference_in_changes_between_members_as_percent_of_their_mean_size": 26.7}, "PBEsol against r²SCAN": {"on_each_member's_sign": {"agree": 2, "disagree": 0}, "on_each_pair's_order": {"agree": 0, "disagree": 0, "too_close_to_tell": 1}, "mean_difference": 0.16, "mean_absolute_difference_as_percent_of_the_mean_size": 0.1, "mean_absolute_difference_in_changes_between_members_as_percent_of_their_mean_size": 40.0}}}, {"quantity": "shift from free Hhfac's C bonded to O and 2 C, in eV", "methods_and_checks": ["Plane-wave PAW DFT in VASP 6.6.1, as the difference of total energies with and without a core hole, corrected on a surface for the hole's periodic images. Each functional takes the same structure, which r²SCAN+rVV10 in our DFT code relaxed, mostly from a learned potential's proposal. Each element's binding energies are tied to one measured line, so the functionals' agreement on their size shows little, and it's their changes between members that test them. The runs have a frozen core, and on our test molecules r²SCAN's 2p shifts of Al, Si, P and S were on average 6 to 7% larger than all-electron PySCF's, by up to 0.6 eV, and some metals' were off by as large a share or more. A small shift whose initial- and final-state parts nearly cancel can be off by a larger one. A member with unlike atoms of an element gives the sort that its note names. Unless the quantity names an element, that atom can be of another element from one member to the next, as the one that binds comes first. Outside metals each face has its own zero, its vacuum level, so a change of binding energy between faces includes that of their potentials, and spectra wouldn't show it as it stands. Members can differ in their site and coverage, and their own records have the known errors."], "members": [{"member": "bare Ru(0001)", "note": "1s of C in Hhfac, bonded to O and 2 C, and to Ru of the surface; the mean of 1 at -4.19 and 1 at -3.43 in r²SCAN; counted from free Hhfac's C bonded to O and 2 C (the one at 294.47 eV in r²SCAN, 1.23, 1.43 and 1.54 Å from its heavy neighbours) and free Hhfac's C bonded to O and 2 C (the one at 294.33 eV in r²SCAN, 1.31, 1.36 and 1.52 Å from its heavy neighbours); its sort is unchecked against measurements", "r²SCAN": -3.81, "RPBE": -3.65, "PBEsol": -3.47}, {"member": "Ru(0001), with a quarter layer of O in hcp hollows (2×2)", "note": "1s of C in Hhfac, bonded to O and 2 C, and to Ru of the surface; counted from free Hhfac's C bonded to O and 2 C (the one at 294.47 eV in r²SCAN, 1.23, 1.43 and 1.54 Å from its heavy neighbours); its sort is unchecked against measurements", "r²SCAN": -3.87, "RPBE": -3.65, "PBEsol": -3.48}], "agreement": {"margin": 0.1, "all methods": {"on_each_member's_sign": {"agree": 2, "disagree": 0}, "on_each_pair's_order": {"agree": 0, "disagree": 0, "too_close_to_tell": 1}}, "RPBE against r²SCAN": {"on_each_member's_sign": {"agree": 2, "disagree": 0}, "on_each_pair's_order": {"agree": 0, "disagree": 0, "too_close_to_tell": 1}, "mean_difference": 0.19, "mean_absolute_difference_as_percent_of_the_mean_size": 4.9, "mean_absolute_difference_in_changes_between_members_as_percent_of_their_mean_size": null}, "PBEsol against r²SCAN": {"on_each_member's_sign": {"agree": 2, "disagree": 0}, "on_each_pair's_order": {"agree": 0, "disagree": 0, "too_close_to_tell": 1}, "mean_difference": 0.365, "mean_absolute_difference_as_percent_of_the_mean_size": 9.5, "mean_absolute_difference_in_changes_between_members_as_percent_of_their_mean_size": null}}}, {"quantity": "F 1s binding energy from the Fermi level, in eV", "methods_and_checks": ["Plane-wave PAW DFT in VASP 6.6.1, as the difference of total energies with and without a core hole, corrected on a surface for the hole's periodic images. Each functional takes the same structure, which r²SCAN+rVV10 in our DFT code relaxed, mostly from a learned potential's proposal. Each element's binding energies are tied to one measured line, so the functionals' agreement on their size shows little, and it's their changes between members that test them. The runs have a frozen core, and on our test molecules r²SCAN's 2p shifts of Al, Si, P and S were on average 6 to 7% larger than all-electron PySCF's, by up to 0.6 eV, and some metals' were off by as large a share or more. A small shift whose initial- and final-state parts nearly cancel can be off by a larger one. A member with unlike atoms of an element gives the sort that its note names. Unless the quantity names an element, that atom can be of another element from one member to the next, as the one that binds comes first. Outside metals each face has its own zero, its vacuum level, so a change of binding energy between faces includes that of their potentials, and spectra wouldn't show it as it stands. Members can differ in their site and coverage, and their own records have the known errors."], "members": [{"member": "bare Ru(0001)", "note": "1s of F in Hhfac, bonded to C; the mean of 3 at 687.16 and 3 at 687.63 in r²SCAN; its sort is unchecked against measurements", "r²SCAN": 687.4, "RPBE": 687.3, "PBEsol": 687.28}, {"member": "Ru(0001), with a quarter layer of O in hcp hollows (2×2)", "note": "1s of F in Hhfac, bonded to C; its sort is unchecked against measurements", "r²SCAN": 687.23, "RPBE": 687.21, "PBEsol": 687.23}], "agreement": {"margin": 0.1, "all methods": {"on_each_member's_sign": {"agree": 2, "disagree": 0}, "on_each_pair's_order": {"agree": 0, "disagree": 0, "too_close_to_tell": 1}}, "RPBE against r²SCAN": {"on_each_member's_sign": {"agree": 2, "disagree": 0}, "on_each_pair's_order": {"agree": 0, "disagree": 0, "too_close_to_tell": 1}, "mean_difference": -0.06, "mean_absolute_difference_as_percent_of_the_mean_size": 0.0, "mean_absolute_difference_in_changes_between_members_as_percent_of_their_mean_size": 47.1}, "PBEsol against r²SCAN": {"on_each_member's_sign": {"agree": 2, "disagree": 0}, "on_each_pair's_order": {"agree": 0, "disagree": 0, "too_close_to_tell": 1}, "mean_difference": -0.06, "mean_absolute_difference_as_percent_of_the_mean_size": 0.0, "mean_absolute_difference_in_changes_between_members_as_percent_of_their_mean_size": 70.6}}}, {"quantity": "shift from free Hhfac's F bonded to C, in eV", "methods_and_checks": ["Plane-wave PAW DFT in VASP 6.6.1, as the difference of total energies with and without a core hole, corrected on a surface for the hole's periodic images. Each functional takes the same structure, which r²SCAN+rVV10 in our DFT code relaxed, mostly from a learned potential's proposal. Each element's binding energies are tied to one measured line, so the functionals' agreement on their size shows little, and it's their changes between members that test them. The runs have a frozen core, and on our test molecules r²SCAN's 2p shifts of Al, Si, P and S were on average 6 to 7% larger than all-electron PySCF's, by up to 0.6 eV, and some metals' were off by as large a share or more. A small shift whose initial- and final-state parts nearly cancel can be off by a larger one. A member with unlike atoms of an element gives the sort that its note names. Unless the quantity names an element, that atom can be of another element from one member to the next, as the one that binds comes first. Outside metals each face has its own zero, its vacuum level, so a change of binding energy between faces includes that of their potentials, and spectra wouldn't show it as it stands. Members can differ in their site and coverage, and their own records have the known errors."], "members": [{"member": "bare Ru(0001)", "note": "1s of F in Hhfac, bonded to C; the mean of 3 at -2.21 and 3 at -1.88 in r²SCAN; counted from free Hhfac's F bonded to C (the mean of 3 such atoms, at 694.42 eV in r²SCAN) and free Hhfac's F bonded to C (the mean of 3 such atoms, at 694.56 eV in r²SCAN, which lie from 694.52 to 694.63); its sort is unchecked against measurements", "r²SCAN": -2.04, "RPBE": -2.09, "PBEsol": -1.99}, {"member": "Ru(0001), with a quarter layer of O in hcp hollows (2×2)", "note": "1s of F in Hhfac, bonded to C; counted from free Hhfac's F bonded to C (the mean of 6 such atoms, at 694.49 eV in r²SCAN, which lie from 694.41 to 694.63); its sort is unchecked against measurements", "r²SCAN": -2.05, "RPBE": -2.03, "PBEsol": -1.92}], "agreement": {"margin": 0.1, "all methods": {"on_each_member's_sign": {"agree": 2, "disagree": 0}, "on_each_pair's_order": {"agree": 0, "disagree": 0, "too_close_to_tell": 1}}, "RPBE against r²SCAN": {"on_each_member's_sign": {"agree": 2, "disagree": 0}, "on_each_pair's_order": {"agree": 0, "disagree": 0, "too_close_to_tell": 1}, "mean_difference": -0.015, "mean_absolute_difference_as_percent_of_the_mean_size": 1.7, "mean_absolute_difference_in_changes_between_members_as_percent_of_their_mean_size": null}, "PBEsol against r²SCAN": {"on_each_member's_sign": {"agree": 2, "disagree": 0}, "on_each_pair's_order": {"agree": 0, "disagree": 0, "too_close_to_tell": 1}, "mean_difference": 0.09, "mean_absolute_difference_as_percent_of_the_mean_size": 4.4, "mean_absolute_difference_in_changes_between_members_as_percent_of_their_mean_size": null}}}, {"quantity": "shift from free Hhfac's O bonded to H and C, in eV", "methods_and_checks": ["Plane-wave PAW DFT in VASP 6.6.1, as the difference of total energies with and without a core hole, corrected on a surface for the hole's periodic images. Each functional takes the same structure, which r²SCAN+rVV10 in our DFT code relaxed, mostly from a learned potential's proposal. Each element's binding energies are tied to one measured line, so the functionals' agreement on their size shows little, and it's their changes between members that test them. The runs have a frozen core, and on our test molecules r²SCAN's 2p shifts of Al, Si, P and S were on average 6 to 7% larger than all-electron PySCF's, by up to 0.6 eV, and some metals' were off by as large a share or more. A small shift whose initial- and final-state parts nearly cancel can be off by a larger one. A member with unlike atoms of an element gives the sort that its note names. Unless the quantity names an element, that atom can be of another element from one member to the next, as the one that binds comes first. Outside metals each face has its own zero, its vacuum level, so a change of binding energy between faces includes that of their potentials, and spectra wouldn't show it as it stands. Members can differ in their site and coverage, and their own records have the known errors."], "members": [{"member": "bare Ru(0001)", "note": "1s of O in Hhfac, bonded to H and C, and to Ru of the surface; counted from free Hhfac's O bonded to H and C; its sort is unchecked against measurements", "r²SCAN": -3.04, "RPBE": -3.02, "PBEsol": -2.83}, {"member": "Ru(0001), with a quarter layer of O in hcp hollows (2×2)", "note": "1s of O in Hhfac, bonded to H and C; counted from free Hhfac's O bonded to H and C; its sort is unchecked against measurements", "r²SCAN": -2.29, "RPBE": -2.26, "PBEsol": -2.15}], "agreement": {"margin": 0.1, "all methods": {"on_each_member's_sign": {"agree": 2, "disagree": 0}, "on_each_pair's_order": {"agree": 1, "disagree": 0}}, "RPBE against r²SCAN": {"on_each_member's_sign": {"agree": 2, "disagree": 0}, "on_each_pair's_order": {"agree": 1, "disagree": 0}, "mean_difference": 0.025, "mean_absolute_difference_as_percent_of_the_mean_size": 0.9, "mean_absolute_difference_in_changes_between_members_as_percent_of_their_mean_size": 1.3}, "PBEsol against r²SCAN": {"on_each_member's_sign": {"agree": 2, "disagree": 0}, "on_each_pair's_order": {"agree": 1, "disagree": 0}, "mean_difference": 0.175, "mean_absolute_difference_as_percent_of_the_mean_size": 6.6, "mean_absolute_difference_in_changes_between_members_as_percent_of_their_mean_size": 9.3}}}, {"quantity": "shift from free Hhfac's C bonded to H and 2 C, in eV", "methods_and_checks": ["Plane-wave PAW DFT in VASP 6.6.1, as the difference of total energies with and without a core hole, corrected on a surface for the hole's periodic images. Each functional takes the same structure, which r²SCAN+rVV10 in our DFT code relaxed, mostly from a learned potential's proposal. Each element's binding energies are tied to one measured line, so the functionals' agreement on their size shows little, and it's their changes between members that test them. The runs have a frozen core, and on our test molecules r²SCAN's 2p shifts of Al, Si, P and S were on average 6 to 7% larger than all-electron PySCF's, by up to 0.6 eV, and some metals' were off by as large a share or more. A small shift whose initial- and final-state parts nearly cancel can be off by a larger one. A member with unlike atoms of an element gives the sort that its note names. Unless the quantity names an element, that atom can be of another element from one member to the next, as the one that binds comes first. Outside metals each face has its own zero, its vacuum level, so a change of binding energy between faces includes that of their potentials, and spectra wouldn't show it as it stands. Members can differ in their site and coverage, and their own records have the known errors."], "members": [{"member": "bare Ru(0001)", "note": "1s of C in Hhfac, bonded to H and 2 C, and to Ru of the surface; counted from free Hhfac's C bonded to H and 2 C; its sort is unchecked against measurements", "r²SCAN": -2.4, "RPBE": -2.35, "PBEsol": -2.17}, {"member": "Ru(0001), with a quarter layer of O in hcp hollows (2×2)", "note": "1s of C in Hhfac, bonded to H and 2 C; counted from free Hhfac's C bonded to H and 2 C; its sort is unchecked against measurements", "r²SCAN": -2.46, "RPBE": -2.44, "PBEsol": -2.3}], "agreement": {"margin": 0.1, "all methods": {"on_each_member's_sign": {"agree": 2, "disagree": 0}, "on_each_pair's_order": {"agree": 0, "disagree": 0, "too_close_to_tell": 1}}, "RPBE against r²SCAN": {"on_each_member's_sign": {"agree": 2, "disagree": 0}, "on_each_pair's_order": {"agree": 0, "disagree": 0, "too_close_to_tell": 1}, "mean_difference": 0.035, "mean_absolute_difference_as_percent_of_the_mean_size": 1.4, "mean_absolute_difference_in_changes_between_members_as_percent_of_their_mean_size": null}, "PBEsol against r²SCAN": {"on_each_member's_sign": {"agree": 2, "disagree": 0}, "on_each_pair's_order": {"agree": 0, "disagree": 0, "too_close_to_tell": 1}, "mean_difference": 0.195, "mean_absolute_difference_as_percent_of_the_mean_size": 8.0, "mean_absolute_difference_in_changes_between_members_as_percent_of_their_mean_size": null}}}, {"quantity": "shift from free Hhfac's C bonded to 3 F and C, in eV", "methods_and_checks": ["Plane-wave PAW DFT in VASP 6.6.1, as the difference of total energies with and without a core hole, corrected on a surface for the hole's periodic images. Each functional takes the same structure, which r²SCAN+rVV10 in our DFT code relaxed, mostly from a learned potential's proposal. Each element's binding energies are tied to one measured line, so the functionals' agreement on their size shows little, and it's their changes between members that test them. The runs have a frozen core, and on our test molecules r²SCAN's 2p shifts of Al, Si, P and S were on average 6 to 7% larger than all-electron PySCF's, by up to 0.6 eV, and some metals' were off by as large a share or more. A small shift whose initial- and final-state parts nearly cancel can be off by a larger one. A member with unlike atoms of an element gives the sort that its note names. Unless the quantity names an element, that atom can be of another element from one member to the next, as the one that binds comes first. Outside metals each face has its own zero, its vacuum level, so a change of binding energy between faces includes that of their potentials, and spectra wouldn't show it as it stands. Members can differ in their site and coverage, and their own records have the known errors."], "members": [{"member": "bare Ru(0001)", "note": "1s of C in Hhfac, bonded to 3 F and C; the mean of 1 at -2.60 and 1 at -2.41 in r²SCAN; counted from free Hhfac's C bonded to 3 F and C (the one at 298.76 eV in r²SCAN, 1.32, 1.34, 1.35 and 1.54 Å from its heavy neighbours) and free Hhfac's C bonded to 3 F and C (the one at 299.11 eV in r²SCAN, 1.34, 1.34, 1.34 and 1.52 Å from its heavy neighbours); its sort is unchecked against measurements", "r²SCAN": -2.51, "RPBE": -2.52, "PBEsol": -2.41}, {"member": "Ru(0001), with a quarter layer of O in hcp hollows (2×2)", "note": "1s of C in Hhfac, bonded to 3 F and C; counted from free Hhfac's C bonded to 3 F and C (the one at 298.76 eV in r²SCAN, 1.32, 1.34, 1.35 and 1.54 Å from its heavy neighbours); its sort is unchecked against measurements. Of its like atoms that share a line, only the one with the hole gives the shift. They differ in the gas, so a step to another member can include a change of atom.", "r²SCAN": -2.31, "RPBE": -2.3, "PBEsol": -2.19}], "agreement": {"margin": 0.1, "all methods": {"on_each_member's_sign": {"agree": 2, "disagree": 0}, "on_each_pair's_order": {"agree": 1, "disagree": 0}}, "RPBE against r²SCAN": {"on_each_member's_sign": {"agree": 2, "disagree": 0}, "on_each_pair's_order": {"agree": 1, "disagree": 0}, "mean_difference": 0.0, "mean_absolute_difference_as_percent_of_the_mean_size": 0.4, "mean_absolute_difference_in_changes_between_members_as_percent_of_their_mean_size": 10.0}, "PBEsol against r²SCAN": {"on_each_member's_sign": {"agree": 2, "disagree": 0}, "on_each_pair's_order": {"agree": 1, "disagree": 0}, "mean_difference": 0.11, "mean_absolute_difference_as_percent_of_the_mean_size": 4.6, "mean_absolute_difference_in_changes_between_members_as_percent_of_their_mean_size": 10.0}}}, {"quantity": "shift from the substrate's own line, of a surface atom that the species has changed, in eV", "methods_and_checks": ["Plane-wave PAW DFT in VASP 6.6.1, as the difference of total energies with and without a core hole, corrected on a surface for the hole's periodic images. Each functional takes the same structure, which r²SCAN+rVV10 in our DFT code relaxed, mostly from a learned potential's proposal. Each element's binding energies are tied to one measured line, so the functionals' agreement on their size shows little, and it's their changes between members that test them. The runs have a frozen core, and on our test molecules r²SCAN's 2p shifts of Al, Si, P and S were on average 6 to 7% larger than all-electron PySCF's, by up to 0.6 eV, and some metals' were off by as large a share or more. A small shift whose initial- and final-state parts nearly cancel can be off by a larger one. A member with unlike atoms of an element gives the sort that its note names. Unless the quantity names an element, that atom can be of another element from one member to the next, as the one that binds comes first. Outside metals each face has its own zero, its vacuum level, so a change of binding energy between faces includes that of their potentials, and spectra wouldn't show it as it stands. Members can differ in their site and coverage, and their own records have the known errors."], "members": [{"member": "bare Ru(0001)", "note": "3d5/2 of surface Ru bonded to 9 Ru, and to O of the species; its sort is unchecked against measurements", "r²SCAN": -0.27, "RPBE": -0.27, "PBEsol": -0.23}, {"member": "Ru(0001), with a quarter layer of O in hcp hollows (2×2)", "note": "3d5/2 of surface Ru bonded to O and 9 Ru, and to C of the species; its sort is unchecked against measurements", "r²SCAN": 0.05, "RPBE": 0.05, "PBEsol": 0.05}], "agreement": {"margin": 0.1, "all methods": {"on_each_member's_sign": {"agree": 1, "disagree": 0, "too_close_to_tell": 1}, "on_each_pair's_order": {"agree": 1, "disagree": 0}}, "RPBE against r²SCAN": {"on_each_member's_sign": {"agree": 1, "disagree": 0, "too_close_to_tell": 1}, "on_each_pair's_order": {"agree": 1, "disagree": 0}, "mean_difference": 0.0, "mean_absolute_difference_as_percent_of_the_mean_size": 0.0, "mean_absolute_difference_in_changes_between_members_as_percent_of_their_mean_size": 0.0}, "PBEsol against r²SCAN": {"on_each_member's_sign": {"agree": 1, "disagree": 0, "too_close_to_tell": 1}, "on_each_pair's_order": {"agree": 1, "disagree": 0}, "mean_difference": 0.02, "mean_absolute_difference_as_percent_of_the_mean_size": 12.5, "mean_absolute_difference_in_changes_between_members_as_percent_of_their_mean_size": 12.5}}}]}